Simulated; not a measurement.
{"property": "formation energy and charge levels of a defect in a 2D semiconductor or insulator", "host": "monolayer WS₂ (2H)", "formula": "WS2", "defect": "P on a site of S beside a vacancy on a site of S across the layer", "symbol": "P_S–v_S(across)", "series": ["Atoms on a site of S, beside a vacancy on a site of S across the layer, in monolayer WS₂, with what is put in changing", "Monolayers with P on the site of an anion beside a vacancy on the site of an anion across the layer, with the host changing"], "method": "Plane-wave PAW DFT in our DFT code, on a free-standing monolayer that repeats only in its plane, with no symmetry and no vibrations. r²SCAN+rVV10 made 64 rough relaxations in a cell of 48 sites at one k-point, from different sites, remade bonds, random moves and net spins, and from the lowest neutral shapes among 120 relaxations in the learned potential PET-MAD and in another. r²SCAN+rVV10 relaxed the lowest few at each charge in the main cell of 108 sites at Γ, and HSE06, which has no dispersion here, relaxed the lowest few of those, and each charge's shape at the next. r²SCAN+rVV10 also tried HSE06's lowest. rev-vdW-DF2 relaxed only r²SCAN+rVV10's lowest, or failing that HSE06's. Each of these three functionals has its own lattice, which is held. Forces were brought under 0.025 eV/Å. The charges from −2 to +2 were tried. The screened hybrid is a single point on HSE06's structure. It is r²SCAN with a share of exact exchange that follows the sheet's calculated screening, from 7% at short range to 100% at long range. Spin–orbit coupling is only in the values that name it, which are single points with any moment along the normal. Each listed charge's lowest state in the main cell was tested by our DFT code's search for lower electronic states. A charged cell is corrected to a lone defect by our own form of the dielectric-slab correction (after Komsa and others, Phys. Rev. X 4, 031044), with r²SCAN+rVV10's static polarisabilities and the far atoms' potentials. VASP 6.6.1 repeated r²SCAN+rVV10's structures as single points.", "lab_check_and_known_error": "This kind missed its lab check for levels, sites and ionisation energies, and passed it for the type of doping. The levels were measured by tunnelling in Mo and W dichalcogenides on substrates, while these sheets are free, and are themselves uncertain by 0.1 to 0.35 eV. With spin–orbit shifts added, HSE06's one-electron levels missed 21 measured depths by 0.30 eV on average (14% of the gap, against a mark of 10%), mostly by being shallower, and ordered 87% of clearly different pairs rightly. Its charge transition levels missed 12 by 0.29 eV (15%), the screened hybrid's by 0.27 (14%), and both ordered only 55% rightly. HSE06 had the measured type of doping in 24 of 26 cases, and the site, shape or spin in 10 of 14, some of them measured on thicker crystals, and two hosts' ionisation energies missed by 3% on average. Before doubtful measurements were set aside those were 25 of 29, 10 of 15 and, for three hosts, 6%. No formation energy was checked against a measurement. In r²SCAN+rVV10, and mostly in Mo and W dichalcogenides, a cell about twice as large moved formation energies and levels by 0.02 eV on average (under 1% of the mean energy or gap), though a shallow carrier's can move by 0.2. In that functional VASP repeated 49 formation energies to 0.02 eV on average (0.7% of their mean size), and 99 levels to under 0.01 eV (0.3% of the gap). In 59 cases from across this kind, a search with three times the starts found an HSE06 state that was over 0.1 eV lower (4% of a typical gap) at 10 of 195 charges, by up to 0.85 eV, though at none in a Mo or W dichalcogenide.", "definitions": "A defect counts as named while its guests stay near their sites and no other atom leaves its own by most of a bond. Other defects of the same atoms, such as swaps, weren't searched in full. Charge transition levels are thermodynamic, between the lowest shapes and spins found at each charge, and include the weakly screened energy of charging a sheet in vacuum. Of the band gaps, only the screened hybrid's and G₀W₀'s have that energy too, so a level just beyond another method's edge (a negative depth) can be inside a free sheet's gap. The screened hybrid's depths can be a few tenths of an eV too large, as its gap is mostly wider than G₀W₀'s and lacks spin–orbit coupling. A substrate or a dielectric would narrow the gap, and make donors and acceptors shallower. A carrier spreads over the cell if its mean weight on the outer half of the atoms is over 60% of that on all. A charge that is only such a carrier isn't counted, and a method that doesn't hold a charge has no value for its levels. A defect that is positive at mid-gap acts as a donor, and one that is negative as an acceptor, while a neutral one may still be a deep trap. There two charges are given where a level lies within 0.1 eV, and a neutral defect's spread carrier counts as given up. The screening length is 2π times the in-plane polarisability. One-electron levels are Kohn–Sham eigenvalues above that method's valence band, aligned by the far atoms with no charge correction. They're among the ten bands on either side of the last filled one, less those that spread over the cell. Without spin or spin–orbit coupling each holds two electrons. HSE06's solid reservoirs have r²SCAN+rVV10's cells, which are scaled to its own minimum unless they hold layers, chains or molecules. In a limit that is rich in one of the host's elements, the monolayer sets the other's, and no further compound is considered. A method in which the monolayer is unstable against its elements has no such limits. Heights count from the bent sheet, and nearest atoms are in Å from the defect's middle, with z along the normal. Moments are Hirshfeld's. A small v is a vacancy.", "notes": ["At the charge +2, r²SCAN+rVV10 didn't hold a further hole at the defect.", "In r²SCAN+rVV10 the level to the charge -2 lies well inside the conduction band, and isn't listed."], "host_values": {"lattice_constants_Å": {"HSE06": [3.159], "r²SCAN+rVV10": [3.17], "rev-vdW-DF2": [3.173]}, "bonds_in_HSE06_Å": {"W–S": [2.4]}, "band_gap_eV": {"HSE06": 2.36, "screened hybrid": 2.93, "r²SCAN+rVV10": 1.97, "rev-vdW-DF2": 1.86, "r²SCAN+rVV10 with spin–orbit coupling": 1.71, "G₀W₀ from r²SCAN, on HSE06's structure": 2.7}, "valence_band_from_the_vacuum_eV": {"HSE06": -6.11, "screened hybrid": -6.43, "r²SCAN+rVV10": -5.95, "rev-vdW-DF2": -5.93, "r²SCAN+rVV10 with spin–orbit coupling": -5.72}, "static_screening_length_in_r²SCAN+rVV10_Å": 37.7, "formation_energy_eV_per_formula_unit": {"HSE06": -2.74, "r²SCAN+rVV10": -2.55, "rev-vdW-DF2": -2.49}}, "formation_energy_when_neutral_eV": {"from black P and α-S": {"HSE06": 5.07, "r²SCAN+rVV10": 5.12, "rev-vdW-DF2": 4.96, "r²SCAN+rVV10 in VASP": 5.14}, "on the two limits": "They are lower bounds, since a guest's own compounds with the host's elements may form first, which can raise them by several eV.", "W-rich, with P from black P": {"HSE06": 2.33, "r²SCAN+rVV10": 2.57, "rev-vdW-DF2": 2.47}, "S-rich, with P from black P": {"HSE06": 5.07, "r²SCAN+rVV10": 5.12, "rev-vdW-DF2": 4.96}}, "energy_to_part_it_into_its_two_neutral_defects_eV": {"HSE06": 0.18, "r²SCAN+rVV10": 0.12, "rev-vdW-DF2": 0.07}, "charge_with_the_Fermi_level_at_mid_gap": {"HSE06": "-1", "screened hybrid": "-1", "r²SCAN+rVV10": "-1", "rev-vdW-DF2": "-1"}, "charges_stable_within_the_gap": {"HSE06": [0, -1], "screened hybrid": [1, 0, -1]}, "charge_transition_levels": [{"transition": "(+1/0)", "from_the_vacuum_eV": {"HSE06": -6.14, "screened hybrid": -6.16, "r²SCAN+rVV10": -6.09, "rev-vdW-DF2": -6.13, "r²SCAN+rVV10 with spin–orbit coupling": -6.08, "r²SCAN+rVV10 in VASP": -6.1}, "above_the_valence_band_eV": {"HSE06": -0.03, "screened hybrid": 0.27, "r²SCAN+rVV10": -0.14, "rev-vdW-DF2": -0.2, "r²SCAN+rVV10 with spin–orbit coupling": -0.36}, "below_the_conduction_band_eV": {"HSE06": 2.39, "screened hybrid": 2.66, "r²SCAN+rVV10": 2.11, "rev-vdW-DF2": 2.07, "r²SCAN+rVV10 with spin–orbit coupling": 2.07}}, {"transition": "(0/-1)", "from_the_vacuum_eV": {"HSE06": -5.13, "screened hybrid": -5.14, "r²SCAN+rVV10": -5.13, "rev-vdW-DF2": -5.24, "r²SCAN+rVV10 with spin–orbit coupling": -5.13, "r²SCAN+rVV10 in VASP": -5.14}, "above_the_valence_band_eV": {"HSE06": 0.98, "screened hybrid": 1.29, "r²SCAN+rVV10": 0.83, "rev-vdW-DF2": 0.69, "r²SCAN+rVV10 with spin–orbit coupling": 0.59}, "below_the_conduction_band_eV": {"HSE06": 1.38, "screened hybrid": 1.64, "r²SCAN+rVV10": 1.15, "rev-vdW-DF2": 1.18, "r²SCAN+rVV10 with spin–orbit coupling": 1.12}}], "agreement_of_the_methods": "HSE06, r²SCAN+rVV10 and rev-vdW-DF2 agree on the sign of the formation energy from the elements, and span 0.16 eV, or 3% of the largest. HSE06, screened hybrid, r²SCAN+rVV10 and rev-vdW-DF2 agree on its charge at mid-gap. From the vacuum, the 4 functionals' (+1/0) levels span 0.07 eV, or 3% of HSE06's gap. From the vacuum, the 4 functionals' (0/-1) levels span 0.11 eV, or 5% of HSE06's gap.", "states": [{"charge": 1, "method": "HSE06", "net_spin_μB": 0, "structure": "One P lies 0.33 Å inwards from a site of S, with 3 W at 2.28 Å. A site of S is empty, and around it W–W is 3.38 Å, against 3.16 Å in the perfect sheet. The two sites are 3.12 Å apart, one above the other.", "Bader_charges_e": ["P -0.65"], "one_electron_levels_in_the_gap_eV": {"HSE06": ["1.07: empty, 47% on W, 32% on P, 22% on S", "1.50 (×2): empty, 68% on W, 31% on S"], "r²SCAN+rVV10 with spin–orbit coupling": ["0.48 (×2): empty", "0.82 (×2): empty", "0.94 (×2): empty"]}, "charge_correction_eV": 0.81, "nearest_atoms": ["P 0.00 0.00 1.29", "W 0.00 -1.95 0.12", "W -1.69 0.98 0.12", "W 1.69 0.98 0.12", "S -1.56 2.71 -1.50", "S 1.57 -2.71 -1.50", "S 3.13 0.00 -1.50", "S 1.56 2.71 -1.50", "S -3.13 0.00 -1.50", "S -1.57 -2.71 -1.50", "S -1.64 2.78 1.64", "S 3.23 0.03 1.64", "S 1.64 2.78 1.64", "S -3.23 0.03 1.64", "S -1.59 -2.81 1.64", "S 1.59 -2.81 1.64"]}, {"charge": 0, "method": "HSE06", "net_spin_μB": 1, "structure": "One P lies on a site of S, with 3 W at 2.35 Å. A site of S is empty, and around it W–W is 3.17 Å, against 3.16 Å in the perfect sheet. The two sites are 3.12 Å apart, one above the other.", "largest_moments_μB": ["P 0.38", "W 0.17", "W 0.17", "W 0.17"], "Bader_charges_e": ["P -0.59"], "one_electron_levels_in_the_gap_eV": {"HSE06": ["1.83 (×2): up, empty, 68% on W, 31% on S", "1.11: down, empty, 45% on W, 34% on P, 21% on S", "1.97 (×2): down, empty, 68% on W, 30% on S"], "r²SCAN+rVV10 with spin–orbit coupling": ["0.47: empty", "1.12: empty", "1.23: empty", "1.28: empty", "1.39: empty"]}, "nearest_atoms": ["P 0.00 0.00 1.59", "W 0.00 -1.83 0.12", "W 1.58 0.91 0.12", "W -1.58 0.91 0.12", "S 1.55 -2.67 -1.49", "S 1.54 2.68 -1.49", "S -3.09 -0.01 -1.50", "S -1.55 -2.67 -1.50", "S -1.54 2.68 -1.50", "S 3.09 -0.01 -1.49", "S -3.18 0.03 1.63", "S -1.61 2.74 1.63", "S 1.57 -2.77 1.63", "S 3.18 0.03 1.63", "S 1.61 2.74 1.63", "S -1.57 -2.77 1.63"]}, {"charge": -1, "method": "HSE06", "net_spin_μB": 0, "structure": "One P lies 0.17 Å outwards from a site of S, with 3 W at 2.42 Å. A site of S is empty, and around it W–W is 3.01 Å, against 3.16 Å in the perfect sheet. The two sites are 3.12 Å apart, one above the other.", "Bader_charges_e": ["P -0.56"], "one_electron_levels_in_the_gap_eV": {"HSE06": ["0.04: filled, 60% on W, 39% on S", "0.12: filled, 46% on W, 33% on P, 21% on S", "2.29 (×2): empty, 68% on W, 31% on S"], "r²SCAN+rVV10 with spin–orbit coupling": ["0.02 (×2): filled", "1.53 (×2): empty"]}, "charge_correction_eV": 0.81, "nearest_atoms": ["P 0.00 0.00 1.78", "W 1.51 0.87 0.10", "W 0.00 -1.74 0.10", "W -1.50 0.87 0.10", "S -3.07 -0.01 -1.50", "S -1.53 2.66 -1.50", "S 1.54 -2.65 -1.50", "S 3.07 -0.01 -1.50", "S 1.53 2.66 -1.50", "S -1.54 -2.65 -1.50", "S -1.59 2.71 1.61", "S 1.59 2.71 1.61", "S -3.14 0.02 1.61", "S 1.55 -2.73 1.61", "S 3.14 0.02 1.61", "S -1.55 -2.73 1.61"]}], "run_times": ["r²SCAN+rVV10 single point in our DFT code (48 atoms): 13 s on 4 vCPUs (AMD EPYC).", "r²SCAN+rVV10 rough relaxations of the search, up to eight in turn, in our DFT code, 16 runs (47 atoms): 38 to 2,122 s each on 4 vCPUs (AMD EPYC, Intel Xeon).", "relaxations with a learned potential, and not DFT (47 atoms): 9 s on one shared H100.", "relaxations with the learned potential PET-MAD, and not DFT (47 atoms): 305 s on 16 vCPUs (AMD EPYC).", "r²SCAN+rVV10 single point in our DFT code, 5 runs (107 to 108 atoms): 21 to 110 s each on 16 vCPUs (AMD EPYC, Intel Xeon).", "r²SCAN+rVV10 relaxation in our DFT code, 6 runs (107 atoms): 66 to 159 s each on 16 vCPUs (AMD EPYC, Intel Xeon).", "HSE06 single point in our DFT code (108 atoms): 15 s on one H200.", "HSE06 relaxation in our DFT code, 5 runs (107 atoms): 11 to 19 s each on one H100.", "HSE06 search for a lower electronic state in our DFT code, 3 runs (107 atoms): 25 to 38 s each on one H100.", "r²SCAN+rVV10 search for a lower electronic state in our DFT code, 3 runs (107 atoms): 162 to 374 s each on 16 vCPUs (AMD EPYC, Intel Xeon).", "screened hybrid single point in our DFT code (108 atoms): 20 s on one H200.", "screened hybrid single point with a search for a lower electronic state in our DFT code, 3 runs (107 atoms): 30 to 63 s each on one H100.", "rev-vdW-DF2 single point in our DFT code (108 atoms): 19 s on 16 vCPUs (AMD EPYC).", "rev-vdW-DF2 relaxation with a search for a lower electronic state in our DFT code, 3 runs (107 atoms): 34 to 373 s each on 16 vCPUs (AMD EPYC, Intel Xeon).", "r²SCAN+rVV10 spin–orbit single point in our DFT code (108 atoms): 9 s on one H200.", "r²SCAN+rVV10 spin–orbit single point with a search for a lower electronic state in our DFT code, 3 runs (107 atoms): 16 to 24 s each on one H100."]}